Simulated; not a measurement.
{"formula": "Na2LiAu3", "space_group": "P6_3/mmc", "property": "relaxed structure and formation energy", "method": {"name": "r²SCAN", "program": "dft", "known_error": "On alloys and other crystals with few anions or none in our tests, it missed measured formation enthalpies by 0.05 eV per atom and volumes by 1.5% on average. Its competing phases and elements may have used one too. Put on one zero, their energies agreed within 0.13 meV per atom in nine of ten, but about one magnetic run in fifty ended in another state."}, "notes": ["A learned potential took the relaxation's first steps, and DFT finished it. No distortion of lower symmetry was looked for, except any that an order of spins or orbitals brings, so the crystal may be unstable against one.", "The values with spin–orbit coupling rest on a further run, with no atom moved. All the others leave it out.", "The hull is built from a list of measured and predicted phases of these elements, in the same method. Most of those were relaxed by a learned potential and then loosely by DFT, which in a few left the potential's cell as it was.", "In our tests the cohesive energies of 22 transition metals missed by 0.4 eV per atom on average, and a compound carries its elements' errors in proportion.", "The states at the Fermi level are averaged over about 0.1 eV.", "The formation energy is relative to bcc Na, bcc Li and fcc Au.", "Our list of phases has no other structure of this formula, so none was compared."], "structure": {"cell": {"a": 5.567, "c": 8.586}, "sites": [["Na", "4f", "1/3", "2/3", 0.0691], ["Li", "2a", 0, 0, 0], ["Au", "6h", 0.832, 0.664, 0.25]], "relaxed_in": "r²SCAN", "before_relaxation": {"source": "a calculated one from the Materials Project", "space_group": "P6_3/mmc", "cell": {"a": 5.537, "c": 8.655}, "sites": [["Na", "4f", "1/3", "2/3", 0.0682], ["Li", "2a", 0, 0, 0], ["Au", "6h", 0.8322, 0.6644, 0.25]]}}, "values": {"formation_energy_eV_per_atom": -0.446, "energy_above_hull_meV_per_atom": 0, "cohesive_energy_eV_per_atom": 2.78, "band_gap_eV": 0.0, "states_at_fermi_level_per_eV_per_atom": 0.25, "unenhanced_sommerfeld_coefficient_mJ_per_K2_per_mol_of_atoms": 0.59, "density_g_per_cm3": 9.28, "volume_Å3_per_atom": 19.2, "magnetic_order": "none", "formation_energy_with_spin_orbit_eV_per_atom": -0.449, "band_gap_with_spin_orbit_eV": 0.0, "states_at_fermi_level_with_spin_orbit_per_eV_per_atom": 0.26, "dimensions_of_bonding": 3, "is_polar": false, "nearest_neighbours_Å": {"Li–Au": 2.69, "Na–Na": 3.11}, "neighbours": {"Na": "4 Na (1 at 3.11 and 3 at 3.43 Å), 9 Au (3 at 3.17 and 6 at 3.19 Å) and 3 Li at 3.27 Å", "Li": "6 Au at 2.69 Å and 6 Na at 3.27 Å [icosahedron]", "Au": "2 Li at 2.69 Å, 4 Au (2 at 2.76 and 2 at 2.81 Å) and 6 Na (2 at 3.17 and 4 at 3.19 Å) [icosahedron]"}, "lowest_mixture_of_other_formulas": [{"formula": "NaAu", "space_group": "P6_3/mmc", "share_of_atoms": 0.667, "formation_energy_eV_per_atom": -0.351, "structure_is_from": "Alexandria"}, {"formula": "LiAu", "space_group": "Pm-3m", "share_of_atoms": 0.333, "formation_energy_eV_per_atom": -0.531, "structure_is_from": "the Materials Project"}], "energy_above_that_mixture_meV_per_atom": -35}, "notes_on_the_results": {"notes": ["The relaxed crystal is itself among the listed phases, one from the Materials Project, and the Materials Project or the COD lists a sample in its space group.", "No lower state came from starting with parallel spins.", "Its electrons could fill whole bands, but these overlap the next by at least 1.66 eV."]}, "run_times": {"relaxation_and_ground_state": ["r²SCAN single point, 5 runs (12 atoms): from 9 s (196 k-points, light settings) to 19 s (486 k-points) on 4 vCPUs (AMD EPYC), summing to 72 s.", "r²SCAN relaxation, 2 runs (12 atoms): 9 s (245 k-points, 4 steps) and 12 s (486 k-points, 5 steps) on 16 vCPUs (AMD EPYC).", "r²SCAN single point with band energies (12 atoms, 245 k-points, bands at 95 k-points): 10 s on 16 vCPUs (AMD EPYC).", "r²SCAN single point with density of states (12 atoms, 108 k-points, 864-point k-mesh for the density of states): 21 s on 4 vCPUs (AMD EPYC).", "r²SCAN+SOC single point with density of states (12 atoms, 108 k-points, 864-point k-mesh for the density of states): 17 s on 16 vCPUs (AMD EPYC).", "Together these used 19 vCPU-minutes."]}}